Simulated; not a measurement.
{"formula": "CaPu2Se4", "space_group": "I-42d", "property": "band gap", "method": {"name": "HSE06, without phonons or spin–orbit coupling", "program": "dft", "known_error": "We have no test on such magnets, and in our tests on four magnetic dioxides of actinides HSE06 missed the measured gap by 0.3 eV on average."}, "notes": ["The least direct gap is taken within one spin.", "HSE06 with spin–orbit coupling isn't set up here for magnets.", "Spin–orbit coupling, which is left out, splits a partly filled f shell, and may change this gap markedly.", "Coordinates of k are in the reciprocal axes of the conventional cell.", "The remaining notes are on the crystal's structure and ground state.", "A partly filled 5f shell has several states in r²SCAN, and a calculation can end in one that is up to 0.1 eV per atom above the lowest, with another gap and another ranking of the magnetic orders.", "r²SCAN puts the filled 5f levels of plutonium too high and the empty ones too low, so the real gap may be much wider than r²SCAN's.", "The ground state's two gaps alone don't show whether spin–orbit coupling has inverted the bands.", "r²SCAN can choose the wrong magnetic order, or give one to a crystal that really has none."], "caution": "The crystal's structure or ground state is in some doubt; see the notes after the results.", "values": {"band_gap_eV": 2.13, "gap_type": "indirect", "valence_top_at": "Γ", "conduction_bottom_at": "zone-boundary point k = (0, 0, 1)", "least_direct_gap_eV": 2.22, "least_direct_gap_at": "zone-boundary point k = (0, 0, 1)", "band_gap_with_spin_orbit_eV": null}, "structure": {"cell": {"a": 8.829, "c": 8.919}, "sites": [["Ca", "4a", 0, 0, 0], ["Pu", "8d", 0.3748, 0.25, 0.125], ["Se", "16e", 0.0746, 0.1773, 0.3055]], "relaxed_in": "r²SCAN", "starting_structure": "a calculated one from the Alexandria database"}, "ground_state": {"method": "r²SCAN", "program": "dft", "energy_above_hull_meV_per_atom": 13, "band_gap_eV": 0.67, "band_gap_with_spin_orbit_eV": 0.45, "magnetic_order": "ferromagnetic"}, "notes_on_the_results": {"notes": ["Both edges belong to the majority spin.", "The remaining notes are on the crystal's structure and ground state.", "The ground state's moments on plutonium are the spins alone, without the orbital moments that spin–orbit coupling brings. The real moments on plutonium, and their order, may be quite different, or they may vanish."]}, "run_times": {"this_property": ["HSE06 single point with band energies, 2 runs (14 atoms, 3×3×3 k-mesh, bands at 5 k-points, spin-polarised): 12 to 13 min each on 16 vCPUs (Intel Xeon).", "PBEsol+U single point, 2 runs (14 atoms, 2×2×2 k-mesh, spin-polarised): 17 to 31 s each on 4 vCPUs (Intel Xeon).", "PBEsol+U search for the lowest filling of the orbitals (14 atoms, 2×2×2 k-mesh, spin-polarised, light settings): 2.4 min on 4 vCPUs (Intel Xeon).", "Together these used 6.7 vCPU-hours."]}}